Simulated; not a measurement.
{"formula": "Ba3SnTeS4", "space_group": "Cmcm", "property": "point defect", "of": {"defect": "interstitial H"}, "method": {"name": "r²SCAN+rVV10 supercell at one k-point, searched from several starting structures in PBEsol, corrected for its size, and set against HSE06's band edges", "program": "VASP 6.6.1, with our DFT code for the band edges and the permittivity, and pydefect 0.10.1 for the correction", "known_error": "Hydrogen's levels were 0.07 eV from measured ones on average in eight semiconductors; formation energies were 0.5 eV off for Schottky and Frenkel pairs, nearly all in halides, and a like calculation of neutral oxygen vacancies was 0.8 eV off."}, "notes": ["Charges from +1 to −1 were calculated, in a supercell of 54 atoms whose images lie 9.8 Å apart. There, at one mean-value k-point, away from Γ, VASP relaxed 13 defect structures with PBEsol, and then, with r²SCAN+rVV10, the best at each charge that the defect held. A relaxation stops, often at its first step in the second functional, once it is predicted to gain under 4 meV more in the first or 8 meV in the second, and that gain is counted. One that runs out of steps may have up to 50 meV left. The size correction (after Kumagai and Oba) uses a static permittivity of 13 to 27 by axis.", "H₂ is taken as no richer than at 1000 K and 1 bar, and all else is at 0 K. Steam and hydrogen's other gaseous compounds are counted only as solids at 0 K, so in a crystal that hydrogen reduces easily the true formation energy is higher.", "Only its likeliest places were calculated, so a lower one may have been missed. Only the nearest neighbours are listed, so longer bonds may be left out. HSE06 often makes so wide a gap too narrow, by a few tenths of an eV or, in the widest, by over 2 eV, so levels may lie further from one edge or both than is given, and one just inside the true gap may be missed. The edges' error also passes into the formation energies of charged states, and of those with a shallow or localised carrier.", "The remaining notes are on the crystal's structure and ground state.", "The gap in r²SCAN+rVV10 is typically 20 to 30% too narrow, by our tests.", "With spin–orbit coupling a gap in r²SCAN+rVV10 is usually too narrow, so it needn't be nearer the real one than the gap without."], "caution": "Some of these results are doubtful; see the notes after them.", "values": {"host_band_gap_eV": 2.76, "stable_charges": [1, -1], "transition_levels": [{"charges": "+1/-1", "above_valence_band_eV": 1.54, "below_conduction_band_eV": 1.22}], "formation_energy_with_fermi_level_at_valence_band_top_eV": {"+1": 0.22, "-1": 3.3}, "formation_energy_with_fermi_level_in_mid_gap_eV": 1.6, "growth_for_these_energies": {"favours_the_defect": "most", "chemical_potentials_from_elements_at_0_K_eV": {"H": -0.71}, "in_equilibrium_with": ["H₂ gas at 1000 K and 1 bar"]}}, "structure": {"cell": {"a": 6.968, "b": 16.442, "c": 9.795}, "sites": [["Ba", "4c", 0, 0.0498, 0.25], ["Ba", "8f", 0, 0.3456, 0.0164], ["Sn", "4c", 0, 0.8162, 0.25], ["Te", "4c", 0, 0.504, 0.25], ["S", "8f", 0, 0.1068, 0.5475], ["S", "8g", 0.2264, 0.2313, 0.25]], "relaxed_in": "r²SCAN+rVV10", "starting_structure": "a calculated one from the Open Quantum Materials Database"}, "ground_state": {"method": "r²SCAN+rVV10", "program": "our DFT code", "energy_above_hull_meV_per_atom": 10, "magnetic_order": "none"}, "notes_on_the_results": {"notes": ["Aligned by the mean electrostatic potential, HSE06's valence-band top lies 0.31 eV below r²SCAN+rVV10's, and its conduction-band bottom 0.21 eV above r²SCAN+rVV10's, whose gap is 2.23 eV with the supercell's settings. These values leave out spin–orbit coupling, which narrows the ground state's gap by 0.13 eV. Unless it is said below, a deep level stays put while those edges move, so its depth changes by that edge's shift.", "The level (+1/−1) takes more than one electron at once (negative U), and there the charge 0 lies 0.25 eV higher with its electron self-trapped (and its self-interaction taken out).", "At a charge of +1, it has 1 S at 1.48 Å. At a charge of −1, it has 1 Sn at 1.82 Å and 2 Ba at 2.70 Å.", "The following capture's numbers are only for information, and aren't settled, since one of its two states is never stable. At a charge of 0 the defect can capture a hole from the valence-band top, which frees 1.79 eV. The atoms then move, by 6.8 amu^½ Å in mass-weighted distance, and give 1.10 eV to phonons, so the emission peaks at 0.69 eV. Of that relaxation, 0.19 eV is the correction for the cell's size, mostly for the ions' polarisation beyond it. The motion and its forces are only those within the cell. By the forces that set off that motion, the phonons' mean energy is 34 meV, and so the Huang–Rhys factor is 33. That makes the band 0.45 eV wide at half its height in the cold, and 0.60 eV at 300 K. The two states' parabolas cross 0.11 eV up, which is the classical barrier to capture without light. Any error in HSE06's gap passes into these energies. This capture is at the level (+1/0), 1.79 eV above the valence-band top and 0.97 eV below the conduction-band bottom. That isn't among the levels above, since the state at a charge of 0 misses being stable by 0.25 eV where it comes nearest. In that state the electron traps itself. 34% of its orbital is on one Sn, with 46% in all on three S nearby. The Sn's 4 bonds to S, of 2.34 to 2.44 Å, lengthen by between 0.08 and 0.23 Å. The Sn moves 0.30 Å relative to those neighbours.", "With the Fermi level at the valence-band top, the formation energy is 2.01 eV at a charge of 0. By these runs that charge is never stable."]}, "run_times": {"this_property": ["Our DFT code, r²SCAN single point, 2 runs (18 atoms): 21 s (72 k-points) and 22 s (24 k-points) on 4 vCPUs (AMD EPYC).", "Our DFT code, r²SCAN single point with band energies (18 atoms, 24 k-points, bands at 49 k-points): 18 s on 16 vCPUs (AMD EPYC).", "Our DFT code, r²SCAN single point with band energies (18 atoms, 24 k-points, bands at 8 k-points): 21 s on 4 vCPUs (AMD EPYC).", "Our DFT code, HSE06 single point (18 atoms, 32 k-points): 1.9 min on 32 vCPUs (Intel Xeon).", "Our DFT code, r²SCAN single point with band energies (18 atoms, 45 k-points, bands at 4 k-points): 22 s on 4 vCPUs (Intel Xeon).", "Our DFT code, r²SCAN DFPT Γ-point phonons, permittivity and Born charges with their ground state (18 atoms, 36 k-points, further k-points of its own for the field's response): 56 s on 16 vCPUs (AMD EPYC).", "Our DFT code, r²SCAN DFPT Γ-point phonons with their ground state (18 atoms, 120 k-points): 73 s on 16 vCPUs (AMD EPYC).", "pydefect, finite-size charge corrections, 20 runs: 2 to 4 s each on 4 vCPUs (AMD EPYC), summing to 60 s.", "Its runs, timed or not, include those on the perfect crystal, and any on an element, but not those behind its hull of competing phases."]}}